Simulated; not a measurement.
{"formula": "Th2OsSi3", "space_group": "Fmmm", "property": "orbital make-up of the electronic states", "method": {"name": "r²SCAN, with Löwdin's projections of the states", "program": "our DFT code", "known_error": "In our tests on 61 crystals, our DFT code and VASP agreed within 0.05 eV on a centre and 1 point on a share nine times in ten, but another choice of orbitals often changes a share by 10 to 60% of itself, and typically moves a centre by 0.1 eV, or by 0.3 for an early metal's d and 0.7 for a metal's p."}, "notes": ["Our DFT code projects the states on free atoms' orbitals, made orthogonal by Löwdin's method, and our own script averages over energy, so counts and shares are approximate.", "A shell's centre is the mean energy of the middle 80% of its filled states, over all its element's atoms, and its marks are the means around their 10% and 90% points. Its count includes its share of the bonds, so a formally empty shell has one too.", "Energies are from the Fermi level, and states are counted down to −12 eV, or −17 for Th 6d and Si 3p. A shell may have gaps between its marks, so its centre is a mean and needn't be a level. Weight in a distant band can pull a mark far out, and the centre too.", "Densities of states are of both spins, and are converged to about 5%, except beside narrow peaks and in dips. Those at the Fermi level are averaged over about 0.1 eV, so beside a steep edge they take in its tail.", "The rest of the states lies in shells that aren't named, such as most elements' outer s, or in no orbital, as between the atoms. Most metals' empty p shells aren't projected on, so their neighbours' counts and shares take in part of that weight.", "The d shell of Th is wide enough to take in part of the neighbours' states, so its weight in the filled states and at the Fermi level can be too high.", "The f shell of Th is empty in the free atom, so its count is mixed in from other states, and its weight in the filled states and at the Fermi level depends much on the projection.", "These states are calculated without spin–orbit coupling, which would split Os 5d, Th 5f and Th 6d."], "structure": {"cell": {"a": 8.289, "b": 8.445, "c": 14.217}, "sites": [["Th", "8f", 0.25, 0.25, 0.25], ["Th", "8h", 0, 0.2426, 0], ["Os", "8i", 0, 0, 0.1654], ["Si", "8i", 0, 0, 0.3323], ["Si", "16n", 0.2468, 0, 0.4161]], "relaxed_in": "r²SCAN", "starting_structure": "a calculated one from the Open Quantum Materials Database"}, "values": {"filled_shells": {"Th 6d": {"electrons_per_atom": 2.8, "centre_eV": -2.71, "lower_mark_eV": -7.6, "upper_mark_eV": -0.5}, "Th 5f": {"electrons_per_atom": 0.5, "centre_eV": -1.76, "lower_mark_eV": -5.0, "upper_mark_eV": -0.3}, "Os 5d": {"electrons_per_atom": 7.2, "centre_eV": -2.43, "lower_mark_eV": -4.6, "upper_mark_eV": -0.9}, "Si 3p": {"electrons_per_atom": 2.7, "centre_eV": -3.53, "lower_mark_eV": -7.1, "upper_mark_eV": -1.0}}, "states_at_the_fermi_level_per_eV_per_atom": 0.52, "mean_states_per_eV_per_atom_in_ranges_from_the_fermi_level": {"−1.5 to 0 eV": 0.69, "−0.3 to 0 eV": 0.46, "0 to 0.3 eV": 0.48, "0 to 1.5 eV": 0.51}, "shares_at_the_fermi_level_percent": {"Th 6d": 44, "Si 3p": 17, "Os 5d": 15, "Th 5f": 13, "the rest": 10}, "states_at_the_fermi_level_per_eV_per_atom_of_its_element": {"Th 6d": 0.7, "Th 5f": 0.2, "Os 5d": 0.47, "Si 3p": 0.18}}, "ground_state": {"method": "r²SCAN", "program": "our DFT code", "energy_above_hull_meV_per_atom": 0, "magnetic_order": "none"}, "notes_on_the_results": {"notes": ["Within 1.5 eV of the Fermi level the density of states, per eV and atom and averaged over about 0.1 eV, is highest (0.97) at −1.35 eV. Within 1.5 eV of the Fermi level it is lowest (0.29) at +0.30 eV."]}, "run_times": {"this_property": ["Our DFT code, r²SCAN single point with density of states (12 atoms, 7×7×7 k-mesh, 12×12×12 k-mesh for the density of states): 52 s on 16 vCPUs (Intel Xeon)."]}}